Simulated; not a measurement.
{"formula": "Mn2VAl", "space_group": "Fm-3m", "property": "orbital make-up of the electronic states", "method": {"name": "r²SCAN, with Löwdin's projections of the states", "program": "our DFT code", "known_error": "In our tests on 61 crystals, our DFT code and VASP agreed within 0.05 eV on a centre and 1 point on a share nine times in ten, but another choice of orbitals often changes a share by 10 to 60% of itself, and typically moves a centre by 0.1 eV, or by 0.3 for an early metal's d and 0.7 for a metal's p."}, "notes": ["Our DFT code projects the states on free atoms' orbitals, made orthogonal by Löwdin's method, and our own script averages over energy, so counts and shares are approximate.", "A shell's centre is the mean energy of the middle 80% of its filled states, over all its element's atoms, and its marks are the means around their 10% and 90% points. Its count includes its share of the bonds, so a formally empty shell has one too.", "Energies are from the Fermi level, and states are counted down to −12 eV, or −17 for V 3d and Al 3p. A shell may have gaps between its marks, so its centre is a mean and needn't be a level. Weight in a distant band can pull a mark far out, and the centre too.", "Densities of states are of both spins, and are converged to about 5%, except beside narrow peaks and in dips. Those at the Fermi level are averaged over about 0.1 eV, so beside a steep edge they take in its tail.", "The rest of the states lies in shells that aren't named, such as most elements' outer s, or in no orbital, as between the atoms. Most metals' empty p shells aren't projected on, so their neighbours' counts and shares take in part of that weight.", "The remaining notes are on the crystal's structure and ground state.", "r²SCAN can give a metal moments that are too large, or that the real one lacks, and can choose the wrong order.", "r²SCAN's large moments on Mn made several metals' volumes over 5% too large in our tests."], "values": {"filled_shells": {"Mn 3d": {"electrons_per_atom": 5.7, "centre_eV": -2.73, "lower_mark_eV": -4.1, "upper_mark_eV": -1.0}, "V 3d": {"electrons_per_atom": 3.9, "centre_eV": -2.0, "lower_mark_eV": -3.9, "upper_mark_eV": -0.8}, "Al 3p": {"electrons_per_atom": 2.8, "centre_eV": -3.18, "lower_mark_eV": -5.5, "upper_mark_eV": -0.8}}, "states_at_the_fermi_level_per_eV_per_atom": 0.42, "mean_states_per_eV_per_atom_in_ranges_from_the_fermi_level": {"−1.5 to 0 eV": 0.64, "−0.3 to 0 eV": 0.49, "0 to 0.3 eV": 0.31, "0 to 1.5 eV": 0.67}, "shares_at_the_fermi_level_percent": {"Mn 3d": 40, "V 3d": 25, "Al 3p": 17, "the rest": 19}, "states_at_the_fermi_level_per_eV_per_atom_of_its_element": {"Mn 3d": 0.33, "V 3d": 0.42, "Al 3p": 0.28}}, "structure": {"cell": {"a": 6.055}, "sites": [["Mn", "8c", 0.25, 0.25, 0.25], ["V", "4a", 0, 0, 0], ["Al", "4b", 0.5, 0.5, 0.5]], "relaxed_in": "r²SCAN", "starting_structure": "a calculated one from the Materials Project"}, "ground_state": {"method": "r²SCAN", "program": "our DFT code", "energy_above_hull_meV_per_atom": 0, "magnetic_order": "ferrimagnetic"}, "notes_on_the_results": {"notes": ["Within 1.5 eV of the Fermi level the density of states, per eV and atom and averaged over about 0.1 eV, is highest (1.24) at the lower end of that range. Within 1.5 eV of the Fermi level it is lowest (0.28) at +0.25 eV."]}, "run_times": {"this_property": ["Our DFT code, r²SCAN single point with density of states (4 atoms, 10×10×10 k-mesh, 19×19×19 k-mesh for the density of states, spin-polarised): 10 s on 4 vCPUs (AMD EPYC)."]}}